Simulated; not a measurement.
{"formula": "LaInGeS4", "space_group": "P2_1", "property": "point defect", "of": {"defect": "Mg on La's site"}, "method": {"name": "r²SCAN+rVV10 supercell at one k-point, searched from several starting structures in PBEsol, corrected for its size, and set against HSE06's band edges", "program": "VASP 6.6.1, with our DFT code for the band edges and the permittivity, and pydefect 0.10.1 for the correction", "known_error": "Twenty-four acceptors' levels were 0.26 eV from measured ones on average, and mostly too deep; formation energies were 0.5 eV off for Schottky and Frenkel pairs, nearly all in halides, and a like calculation of neutral oxygen vacancies was 0.8 eV off."}, "notes": ["Charges from +1 to −1 were calculated, in a supercell of 56 atoms whose images lie 11.3 Å apart. There, at one mean-value k-point, away from Γ, VASP relaxed nine defect structures with PBEsol, and then, with r²SCAN+rVV10, the best at each charge that the defect held. A relaxation stops, often at its first step in the second functional, once it is predicted to gain under 4 meV more in the first or 8 meV in the second, and that gain is counted. One that runs out of steps may have up to 50 meV left. The size correction (after Kumagai and Oba) uses a static permittivity of 15.1 to 19.4 by axis.", "Only the nearest neighbours are listed, so longer bonds may be left out.", "The remaining notes are on the crystal's structure and ground state.", "The gap in r²SCAN+rVV10 is typically 20 to 30% too narrow, by our tests."], "caution": "Some of these results are doubtful; see the notes after them.", "values": {"stable_charges": null, "transition_levels": null, "formation_energy_with_fermi_level_at_valence_band_top_eV": null, "formation_energy_with_fermi_level_in_mid_gap_eV": null}, "structure": {"cell": {"a": 6.658, "b": 6.712, "c": 8.517, "beta": 107.42}, "sites": [["La", "2a", 0.2355, 0, 0.0554], ["In", "2a", 0.2801, 0.0933, 0.5676], ["Ge", "2a", 0.2111, 0.5316, 0.8064], ["S", "2a", 0.0244, 0.2744, 0.2364], ["S", "2a", 0.0147, 0.2599, 0.7778], ["S", "2a", 0.4046, 0.5675, 0.0688], ["S", "2a", 0.4103, 0.5181, 0.6423]], "relaxed_in": "r²SCAN+rVV10", "starting_structure": "a calculated one from the Open Quantum Materials Database"}, "ground_state": {"method": "r²SCAN+rVV10", "program": "our DFT code", "energy_above_hull_meV_per_atom": 126, "magnetic_order": "none"}, "notes_on_the_results": {"notes": ["The band edges are HSE06's, by our DFT code, 2.2 eV apart. Aligned by the mean electrostatic potential, HSE06's valence-band top lies 0.21 eV below r²SCAN+rVV10's, and its conduction-band bottom 0.23 eV above r²SCAN+rVV10's, whose gap is 1.73 eV with the supercell's settings. Unless it is said below, a deep level stays put while those edges move, so its depth changes by that edge's shift.", "The defect's levels aren't settled, since at a charge of +1 the whole cell rearranged. Started from the same rearrangement, the perfect supercell gains nothing that matters in PBEsol, so the rearrangement is the defect's own, and reaches too far for this cell.", "The study goes on without counting those runs of the defect, so none of the numbers below is settled. As the Fermi level rises through the gap, the defect's charge goes from 0 to −1. (0/−1) lies 0.56 eV above the valence-band top and 1.61 eV below the conduction-band bottom: its hole traps itself on a single In (one with 6 S neighbours), though it is at the point of spreading. That comes from the closed shell's own orbital, counted from the band edge, which avoids the self-interaction that spreads such a carrier. This level moves with that edge, so HSE06's shift is no part of its depth. In our tests a carrier that spreads this far over its neighbours came out 0.2 to 0.3 eV too deep in a cell of the usual size. A missing state could only deepen the acceptor level.", "At a charge of −1, it has 6 S at 2.61 to 2.75 Å and 1 Ge at 3.29 Å, where La had 7 S at 2.93 to 3.10 Å and 2 Ge at 3.52 Å (of which 1 Ge is now 3.86 Å away and 1 S is now 4.05 Å away), and lies 0.5 Å off the site. At a charge of 0 the defect has the trapped hole. 44% of its orbital is on one In, with 30% in all on three S nearby. The In's 6 bonds to S, of 3.08 to 3.16 Å, change by between −0.40 and +0.22 Å. The In moves 0.39 Å relative to those neighbours.", "Formation energy, not settled: 0.49 eV with the Fermi level in mid-gap (1.01 eV at the valence-band top and −0.60 eV at the conduction-band bottom), under the conditions of growth that favour the defect most, with chemical potentials, counted from the elements at 0 K, of −2.90 eV for Mg and −5.63 eV for La, in equilibrium with elemental Ge, solid In₂S₃ from the Materials Project, solid InGeS₃ from our own calculations, solid La₉InGe₃S₂₁ (structure by analogy) and solid MgIn₂S₄ from the Materials Project. Where the energy is below zero, the defect would form until it had moved the Fermi level. These energies put the crystal 126 meV per atom above its competing phases of other formulas, so it is taken as level with them, which narrows the chemical potentials' range or fixes them.", "At a charge of 0 the defect can capture an electron from the conduction-band bottom, which frees 1.61 eV. Its luminescence isn't settled, since its levels aren't, so these numbers are only for information. The atoms then move, by 6.4 amu^½ Å in mass-weighted distance, and give 0.63 eV to phonons, so the emission peaks at 0.99 eV. Of that relaxation, 0.15 eV is the correction for the cell's size, mostly for the ions' polarisation beyond it. The motion and its forces are only those within the cell. By the forces that set off that motion, the phonons' mean energy is 24 meV, and so the Huang–Rhys factor is 26. That makes the band 0.29 eV wide at half its height in the cold, and 0.44 eV at 300 K. The two states' parabolas cross 0.39 eV up, which is the classical barrier to capture without light. Any error in HSE06's gap passes into these energies.", "At a charge of +1 at least one starting structure didn't settle, or rearranged the whole cell, and is left out. Much of the conduction-band bottom lies on La, whose 4f levels r²SCAN+rVV10 misplaces, so the defect's levels are less sure than usual. At a charge of +1, r²SCAN+rVV10's own state would be stable. It is left out, since this method can't put a further hole's energy on the same footing as the trapped first one's, so the defect may well turn positive.", "These further numbers aren't settled. A state at a charge of +1 isn't counted, since the whole cell rearranged. If it is counted, then by r²SCAN+rVV10's own states, at +1, 0 and −1, without the trapped one, (+1/−1) lies 0.70 eV above the valence-band top.", "The remaining notes are on the crystal's structure and ground state.", "The crystal's relaxation moved far from the starting structure."]}, "run_times": {"this_property": ["Our DFT code, r²SCAN single point (14 atoms, 24 k-points): 12 s on 4 vCPUs (AMD EPYC).", "Our DFT code, r²SCAN single point (14 atoms, 120 k-points): 12 s on 16 vCPUs (AMD EPYC).", "Our DFT code, r²SCAN single point with band energies, 2 runs (14 atoms, 24 k-points): 17 s (bands at 74 k-points) and 19 s (bands at 85 k-points) on 16 vCPUs (AMD EPYC).", "Our DFT code, r²SCAN single point with band energies (14 atoms, 60 k-points, bands at 4 k-points): 20 s on 4 vCPUs (AMD EPYC).", "Our DFT code, HSE06 single point with band energies (14 atoms, 24 k-points, bands at 4 k-points): 2.7 min on 16 vCPUs (AMD EPYC).", "Our DFT code, r²SCAN DFPT Γ-point phonons, permittivity and Born charges with their ground state (14 atoms, 48 k-points, further k-points of its own for the field's response): 83 s on 16 vCPUs (AMD EPYC).", "pydefect, finite-size charge corrections, 19 runs: 2 to 3 s each on 4 vCPUs (AMD EPYC), summing to 40 s.", "Its runs, timed or not, include those on the perfect crystal, and any on an element, but not those behind its hull of competing phases."]}}